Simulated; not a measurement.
{"formula": "Sr2Pd4AuBi3", "space_group": "P-4m2", "property": "plasma frequency and Fermi velocity", "method": {"name": "r²SCAN+rVV10", "program": "The DFT code and BoltzTraP2 26.3.1", "known_error": "In our tests on 28 metals, its plasma frequencies missed the measured ones by 13% in the median and were mostly too high, most of all in the magnets Fe and FeSn, at 1.7 and 2.6 times the measured."}, "notes": ["BoltzTraP2 interpolated the bands from 228 irreducible k-points. The sums over the Fermi surface are at 300 K, without spin–orbit coupling. The plasma frequency is Drude's, unscreened. All electrons are taken to have one mean free path λ, which isn't calculated. Correlations that make electrons heavier are left out."], "structure": {"cell": {"a": 4.762, "c": 10.598}, "sites": [["Sr", "2g", 0, 0.5, 0.2531], ["Pd", "1a", 0, 0, 0], ["Pd", "1b", 0.5, 0.5, 0], ["Pd", "2g", 0, 0.5, 0.6212], ["Au", "1c", 0.5, 0.5, 0.5], ["Bi", "1d", 0, 0, 0.5], ["Bi", "2g", 0, 0.5, 0.8724]], "relaxed_in": "r²SCAN+rVV10", "starting_structure": "a calculated one from the Alexandria database"}, "values": {"plasma_frequency_eV": 4.12, "rms_fermi_velocity_1e5_m_per_s": 5.96, "resistivity_times_mean_free_path_1e-16_ohm_m2": 18.0, "lowest_plasma_frequency_eV": 2.79, "highest_plasma_frequency_eV": 4.65, "resistivity_times_mean_free_path_along_best_axis_1e-16_ohm_m2": 14.4, "resistivity_times_mean_free_path_along_worst_axis_1e-16_ohm_m2": 36.2}, "ground_state": {"method": "r²SCAN+rVV10", "program": "dft", "energy_above_hull_meV_per_atom": 28, "magnetic_order": "none"}, "notes_on_the_results": {"notes": ["The plasma frequency is 4.65 eV in the ab plane and 2.79 along c, with a root mean square of 4.12. On their own k-mesh, these sums have 0.44 states per eV and atom at the Fermi level.", "The resistivity times λ is 14.4 × 10⁻¹⁶ Ω m² in the ab plane and 36.2 along c, with a harmonic mean of 18.0."]}, "run_times": {"this_property": ["r²SCAN+rVV10 single point with band energies, 5 runs (10 atoms, 192 k-points): from 12 s (bands at 40 k-points) to 46 s (bands at 320 k-points) on 16 vCPUs (AMD EPYC), summing to 2.5 min.", "BoltzTraP2, band interpolation and Boltzmann transport, 3 runs (10 atoms, 6 bands): from 4 s (40 irreducible k-points) to 5 s (228 irreducible k-points) on 4 vCPUs (AMD EPYC), summing to 14 s.", "Together these used 40 vCPU-minutes."]}}